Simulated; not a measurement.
{"formula": "ScAg2Au", "space_group": "I-4m2", "property": "Mössbauer parameters", "of": {"nucleus": "197Au"}, "method": {"name": "r²SCAN", "program": "dft", "known_error": "Those of linear gold(I) were 11 to 38% too small, and those of square-planar gold(III) up to 1.9 mm/s off, most of all where the measured one is near zero."}, "notes": ["Spin–orbit coupling is left out, which can move the gradients at and beside Au. In our tests it moved some heavy elements' by next to nothing, and Bi's in Bi₂Se₃ by over half.", "The line was fitted to shifts from −1.47 to +2.45 mm/s, so one outside that range may be further off."], "values": {"sites": {"Au": {"isomer_shift_mm_per_s": null, "quadrupole_splitting_mm_per_s": -1.03, "Vzz_1e21_V_per_m2": -9.74, "asymmetry": 0, "Vzz_axis": "along c"}}}, "structure": {"cell": {"a": 4.254, "c": 7.963}, "sites": [["Sc", "2a", 0, 0, 0], ["Ag", "2b", 0, 0, 0.5], ["Ag", "2c", 0, 0.5, 0.25], ["Au", "2d", 0, 0.5, 0.75]], "relaxed_in": "r²SCAN", "starting_structure": "a calculated one from the Alexandria database"}, "ground_state": {"method": "r²SCAN", "program": "dft", "energy_above_hull_meV_per_atom": 73, "magnetic_order": "none"}, "notes_on_the_results": {"notes": ["The parameters are for atoms at rest. Velocities are for the γ ray of 77.3 keV. The splitting has the sign of eQVzz, for the ground level's tabulated quadrupole moment Q of +547 mb (Stone, IAEA, INDC(NDS)-0833, 2021).", "At Au the isomer shift comes out as +4.25 mm/s.", "By Löwdin's projections in the DFT code, Au's d orbitals hold 9.67 electrons, and dxy + dx²−y² − (dxz + dyz)/2 − dz² is +0.01, with z along the axis of Vzz. These counts move charge from anions to cations, so they compare only between sites with like neighbours, and to about 0.03 electron. A positive imbalance makes Vzz more positive, but uneven p orbitals, which aren't counted, often outweigh it.", "The isomer shift is against a source in Pt, from the density at the nucleus by a straight line that is fitted to the measured shifts of 12 sites. It misses those by nearly a fifth of their range, so the shift isn't given as a value."]}, "run_times": {"this_property": ["r²SCAN single point with electric field gradients (4 atoms, 16,000 k-points): 3.3 min on 4 vCPUs (Intel Xeon).", "r²SCAN single point with electric field gradients on a coarser k-mesh as a check (4 atoms, 5,488 k-points): 41 s on 4 vCPUs (Intel Xeon).", "r²SCAN single point (4 atoms, 3,456 k-points): 69 s on 4 vCPUs (Intel Xeon).", "Together these used 20 vCPU-minutes."]}}